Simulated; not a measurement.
{"formula": "Ag3SbS4", "space_group": "I-42m", "property": "Mössbauer parameters", "of": {"nucleus": "121Sb"}, "method": {"name": "r²SCAN", "program": "dft", "known_error": "In our tests its isomer shifts missed 16 measured ones by 0.5 mm/s on average, and its quadrupole couplings missed 83 measured ones of various elements, three of them Sb's, by 10% in the median."}, "notes": ["The parameters are for atoms at rest. The coupling is eQVzz, for a tabulated quadrupole moment Q of −543 mb (Stone, IAEA, INDC(NDS)-0833, 2021).", "The isomer shift is against InSb, from the density at the nucleus by a straight line that is fitted to measured shifts. In our tests that line put InSb itself at +0.47 mm/s, and not at zero. How well it ranks similar crystals hasn't been tested.", "Spin–orbit coupling is left out, which can move the gradients at and beside Sb. In our tests it moved some heavy elements' by next to nothing, and Bi's in Bi₂Se₃ by over half.", "The remaining notes are on the crystal's structure and ground state.", "r²SCAN puts Cu's and Ag's filled d levels too high, so such a compound's gap is typically 0.6 to 1.1 eV too narrow, and can close."], "structure": {"cell": {"a": 5.814, "c": 11.476}, "sites": [["Ag", "2a", 0, 0, 0], ["Ag", "4d", 0, 0.5, 0.25], ["Sb", "2b", 0, 0, 0.5], ["S", "8i", 0.2356, 0.2356, 0.3796]], "relaxed_in": "r²SCAN", "starting_structure": "a calculated one from the Open Quantum Materials Database"}, "values": {"sites": {"Sb": {"isomer_shift_mm_per_s": 1.33, "quadrupole_coupling_mm_per_s": -0.14, "Vzz_1e21_V_per_m2": 0.32, "asymmetry": 0, "Vzz_axis": "along c"}}}, "ground_state": {"method": "r²SCAN", "program": "dft", "energy_above_hull_meV_per_atom": 14, "magnetic_order": "none"}, "notes_on_the_results": {"notes": ["By Löwdin's projections, Sb's valence shell holds 1.41 s and 2.44 p electrons, of which the p orbital along the axis of Vzz holds 0.81 electrons, and the two across it 0.82 each on average. These counts move charge from anions to cations, so they compare only between sites with like neighbours, and to about 0.03 electron. So small an imbalance says little about the gradient. In a few test crystals an s electron was worth about −19 mm/s of shift, and a p electron +1."]}, "run_times": {"this_property": ["r²SCAN single point with electric field gradients (8 atoms, 200 k-points): 7 s on 4 vCPUs (AMD EPYC).", "r²SCAN single point (8 atoms, 200 k-points): 9 s on 4 vCPUs (AMD EPYC).", "Together these used 64 vCPU-seconds."]}}